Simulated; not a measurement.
{"formula": "Sb2Te", "space_group": "P-3m1", "property": "band gap", "method": {"name": "HSE06, without phonons or spin–orbit coupling, but for the values that name the coupling", "program": "dft", "known_error": "In our tests HSE06 closed several narrow gaps, of up to 0.3 eV, and an optical one of 0.75 eV. A zero can also be false where the real crystal has a lower symmetry."}, "notes": ["The calculation keeps the crystal's symmetry, so it could miss a gap that needs orbitals or charges to order, or atoms to pair."], "caution": "The crystal's structure or ground state is in some doubt; see the notes after the results.", "values": {"band_gap_eV": 0.0, "band_gap_with_spin_orbit_eV": 0.0}, "structure": {"cell": {"a": 4.31, "c": 17.788}, "sites": [["Sb", "2c", 0, 0, 0.3489], ["Sb", "2d", "1/3", "2/3", 0.11], ["Sb", "2d", "1/3", "2/3", 0.4344], ["Te", "1a", 0, 0, 0], ["Te", "2d", "1/3", "2/3", 0.7948]], "relaxed_in": "r²SCAN+rVV10", "starting_structure": "a calculated one from the Materials Project"}, "ground_state": {"method": "r²SCAN+rVV10", "program": "dft", "energy_above_hull_meV_per_atom": 5, "band_gap_eV": 0.0, "band_gap_with_spin_orbit_eV": 0.0, "magnetic_order": "none"}, "notes_on_the_results": {"notes": ["The valence and conduction bands overlap, by at least 0.10 eV.", "When HSE06 is made self-consistent with spin–orbit coupling, any gap is still under 0.05 eV.", "The remaining notes are on the crystal's structure and ground state.", "The ground state's bands, in r²SCAN+rVV10, touch or overlap only slightly, and that functional can close a real gap."]}, "run_times": {"this_property": ["HSE06 single point with band energies (9 atoms, 98 k-points, bands at 9 k-points): 3.9 min on 16 vCPUs (AMD EPYC).", "HSE06+SOC single point with band energies, 3 runs (9 atoms, 98 k-points): from 8.9 min (bands at 3 k-points) to 43 min (bands at 14 k-points) on 32 vCPUs (Intel Xeon), summing to 80 min.", "Together these used 43 vCPU-hours."]}}